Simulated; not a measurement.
{"formula": "PaVO5", "space_group": "C2/c", "property": "electric field gradients and quadrupole couplings", "method": {"name": "r²SCAN", "program": "dft", "known_error": "In our tests on 74 crystals, 83 quadrupole couplings of various elements lay typically 10% from the measured ones, and within 25% four times in five, though small ones can be far off."}, "notes": ["The gradients are for atoms at rest. Vzz is the tensor's principal value of largest size. A coupling is the size of eQVzz/h, for the isotope's tabulated quadrupole moment Q (Stone, IAEA, INDC(NDS)-0833, 2021). A site's number counts its element's sites in the structure's order. The gradients are calculated with harder PAW data than usual, which can change the gradients at elements other than Pa by about a tenth.", "Spin–orbit coupling is left out, which can move the gradients at and beside Pa. In our tests it moved some heavy elements' by next to nothing, and Bi's in Bi₂Se₃ by over half.", "The remaining notes are on the crystal's structure and ground state.", "Few compounds of Pa have been made, so a missing competing phase is likelier than usual.", "Where empty 5f levels set the gap, that in r²SCAN can be far narrower than a hybrid functional's, and we haven't tested it against measurement.", "With spin–orbit coupling a gap in r²SCAN is usually too narrow, so it needn't be nearer the real one than the gap without."], "caution": "Some of these results are doubtful; see the notes after them.", "structure": {"cell": {"a": 8.331, "b": 8.131, "c": 8.102, "beta": 119.58}, "sites": [["Pa", "4a", 0, 0, 0], ["V", "4e", 0, 0.3841, 0.25], ["O", "4e", 0, 0.9343, 0.25], ["O", "8f", -0.0077, 0.2612, 0.0749], ["O", "8f", 0.1951, 0.5015, 0.343]], "relaxed_in": "r²SCAN", "starting_structure": "a calculated one from the Alexandria database"}, "values": {"sites": {"Pa": {"Vzz_1e21_V_per_m2": -13.9, "asymmetry": 0.82, "Vzz_axis": "at 20° to its shortest bond (to O)"}, "V": {"Vzz_1e21_V_per_m2": -1.53, "asymmetry": 0.09, "isotope": "51V", "quadrupole_coupling_size_MHz": 1.92, "highest_NQR_line_MHz": 0.411}, "O1": {"Vzz_1e21_V_per_m2": 1.21, "asymmetry": 0.16, "isotope": "17O", "quadrupole_coupling_size_MHz": 0.75, "highest_NQR_line_MHz": 0.224}, "O2": {"Vzz_1e21_V_per_m2": 2.42, "asymmetry": 0.09, "isotope": "17O", "quadrupole_coupling_size_MHz": 1.5, "highest_NQR_line_MHz": 0.448}, "O3": {"Vzz_1e21_V_per_m2": 2.65, "asymmetry": 0.3, "isotope": "17O", "quadrupole_coupling_size_MHz": 1.64, "highest_NQR_line_MHz": 0.484}}}, "ground_state": {"method": "r²SCAN", "program": "dft", "energy_above_hull_meV_per_atom": 0, "magnetic_order": "none"}, "notes_on_the_results": {"notes": ["Where the asymmetry is near 1, Vzz's sign and axis say little."]}, "run_times": {"this_property": ["r²SCAN single point with electric field gradients (14 atoms, 175 k-points, 800 eV cutoff): 28 s on 16 vCPUs (Intel Xeon)."]}}